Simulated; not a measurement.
{"formula": "AcGaSe3", "space_group": "C2/m", "property": "spin–orbit splittings at the band edges", "method": {"name": "r²SCAN with spin–orbit coupling", "program": "our DFT code", "known_error": "In our tests on 11 semiconductors with no atom heavier than tellurium, r²SCAN's split-off energies were typically 5% under the measured ones (in Carrier and Wei, arXiv:cond-mat/0403409), while its gaps are usually too narrow, and its spin splittings have had only one test against measurement (Sakano et al., arXiv:1205.3005)."}, "notes": ["The bands, and so the gap, were made self-consistent with spin–orbit coupling, with no atom moved.", "The crystal has an inversion, which with time reversal keeps every level twofold, so no band's spins are split.", "Coordinates of k are in the reciprocal axes of the conventional cell.", "The remaining notes are on the crystal's structure and ground state.", "The gap in r²SCAN+rVV10 is typically 20 to 30% too narrow, by our tests.", "With spin–orbit coupling a gap in r²SCAN+rVV10 is usually too narrow, so it needn't be nearer the real one than the gap without."], "structure": {"cell": {"a": 12.687, "b": 9.382, "c": 4.67, "beta": 90.74}, "sites": [["Ga", "4g", 0, 0.1796, 0], ["Ac", "4i", 0.275, 0, 0.2432], ["Se", "4i", 0.1021, 0, 0.7467], ["Se", "8j", 0.1361, 0.2999, 0.253]], "relaxed_in": "r²SCAN+rVV10", "starting_structure": "a calculated one from the Alexandria database"}, "values": {"r²SCAN_gap_without_the_coupling_eV": 1.87, "r²SCAN_gap_with_the_coupling_eV": 1.76, "valence_top_at": "Γ", "conduction_bottom_at": "near k = (0.07, 0, 0.02)", "valence_spin_splitting_meV": 0, "valence_spin_splitting_coefficient_α_eV_Å": 0, "conduction_spin_splitting_meV": 0, "conduction_spin_splitting_coefficient_α_eV_Å": 0}, "ground_state": {"method": "r²SCAN+rVV10", "program": "our DFT code", "energy_above_hull_meV_per_atom": 30, "magnetic_order": "none"}, "repeats": [{"of": "a study of the band edges with spin–orbit coupling", "report": ["VASP calculated the crystal again in r²SCAN with spin–orbit coupling, self-consistently and with no atom moved. VASP's levels were taken at the k-points of our DFT code's edges. The bands without the coupling are our DFT code's.", "Band gap with the coupling: 1.75 eV, indirect, from Γ to a point near k = (0.07, 0, 0.02). At the valence edge's k-point the direct gap is only 4.0 meV wider. Here k is in the reciprocal axes of the conventional cell.", "Without the coupling, neither edge is a threefold level that lies clear of the other bands, so no split-off energy is given.", "The crystal has an inversion, which with time reversal keeps every level twofold, so no band's spins are split."]}], "notes_on_the_results": {"notes": ["Without the coupling, neither edge is a threefold level that lies clear of the other bands, so no split-off energy is given."]}, "run_times": {"this_property": ["Our DFT code, r²SCAN single point, 2 runs (10 atoms): 7 s (32 k-points) and 18 s (128 k-points) on 4 vCPUs (AMD EPYC).", "Our DFT code, r²SCAN single point with band energies (10 atoms, 32 k-points, bands at 90 k-points): 6 s on 16 vCPUs (AMD EPYC).", "Our DFT code, r²SCAN single point with band energies, 2 runs (10 atoms, 32 k-points): 9 s (bands at 15 k-points) and 14 s (bands at 43 k-points) on 4 vCPUs (AMD EPYC).", "Our DFT code, r²SCAN+SOC single point with band energies (10 atoms, 32 k-points, with a search for the band edges over many further k-points): 3.3 min on 16 vCPUs (AMD EPYC).", "Together these used 58 vCPU-minutes."]}}